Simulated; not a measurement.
{"formula": "TlY2PuO8", "space_group": "Cmmm", "property": "orbital make-up of the electronic states", "method": {"name": "r²SCAN, with Löwdin's projections of the states", "program": "our DFT code", "known_error": "In our tests on 61 crystals, our DFT code and VASP agreed within 0.05 eV on a centre and 1 point on a share nine times in ten, but another choice of orbitals often changes a share by 10 to 60% of itself, and typically moves a centre by 0.1 eV, or by 0.3 for an early metal's d and 0.7 for a metal's p."}, "notes": ["Our DFT code projects the states on free atoms' orbitals, made orthogonal by Löwdin's method, and our own script averages over energy, so counts and shares are approximate.", "A shell's centre is the mean energy of the middle 80% of its filled states, over all its element's atoms, and its marks are the means around their 10% and 90% points. Its count includes its share of the bonds, so a formally empty shell has one too.", "What a shell has below the lowest energy that is counted, as in the 2s bands of N, O and F, is left out, so its count can be short.", "Energies are from the valence-band top, and states are counted down to −12 eV, or −17 for Tl 6s. A shell may have gaps between its marks, so its centre is a mean and needn't be a level. Weight in a distant band can pull a mark far out, and the centre too.", "In reality the 5f states of Pu are much changed by spin–orbit coupling and by correlation, which are left out, so their figures are only a rough guide.", "The shares of the highest filled and the lowest empty state are means over any states that are degenerate with them. Those within 0.3 eV can differ, since a flatter band nearby can outweigh that state.", "The rest of the states lies in shells that aren't named, such as most elements' outer s, or in no orbital, as between the atoms. Most metals' empty p shells aren't projected on, so their neighbours' counts and shares take in part of that weight.", "The d shells of Y and Pu are wide enough to take in part of the neighbours' states, so their weight in the filled states can be too high.", "These states are calculated without spin–orbit coupling, which would split Tl 6p.", "The remaining notes are on the crystal's structure and ground state.", "A partly filled 5f shell has several states in r²SCAN, and a calculation can end in one that is up to 0.1 eV per atom above the lowest, with another gap and another ranking of the magnetic orders.", "r²SCAN puts the filled 5f levels of plutonium too high and the empty ones too low, so the real gap may be much wider than r²SCAN's, as it was by 1.5 to 2 eV in our tests of three dioxides.", "With spin–orbit coupling a gap in r²SCAN is usually too narrow, so it needn't be nearer the real one than the gap without.", "r²SCAN can choose the wrong magnetic order, or give one to a crystal that really has none."], "caution": "The crystal's structure or ground state is in some doubt; see the notes after the results.", "structure": {"cell": {"a": 6.811, "b": 7.201, "c": 7.143}, "sites": [["Tl", "2a", 0, 0, 0], ["Y", "4l", 0, 0.5, 0.2491], ["Pu", "2d", 0, 0, 0.5], ["O", "4g", 0.2983, 0, 0], ["O", "4h", 0.2933, 0, 0.5], ["O", "8n", 0, 0.1878, 0.293]], "relaxed_in": "r²SCAN", "starting_structure": "a calculated one from the Alexandria database"}, "values": {"filled_shells": {"Tl 6s": {"electrons_per_atom": 0.8, "centre_eV": -5.02, "lower_mark_eV": -5.7, "upper_mark_eV": -1.9}, "Tl 6p": {"electrons_per_atom": 0.6, "centre_eV": -2.85, "lower_mark_eV": -3.8, "upper_mark_eV": -1.3}, "Y 4d": {"electrons_per_atom": 1.1, "centre_eV": -2.53, "lower_mark_eV": -4.1, "upper_mark_eV": -0.9}, "Pu 6d": {"electrons_per_atom": 1.6, "centre_eV": -3.37, "lower_mark_eV": -4.4, "upper_mark_eV": -1.9}, "Pu 5f": {"electrons_per_atom": 4.7, "centre_eV": -1.79, "lower_mark_eV": -3.1, "upper_mark_eV": -0.5}, "O 2p": {"electrons_per_atom": 4.7, "centre_eV": -1.98, "lower_mark_eV": -3.8, "upper_mark_eV": -0.6}}, "shares_within_0.3_eV_of_the_valence_band_top_percent": {"O 2p": 88, "Pu 5f": 6, "Y 4d": 1, "the rest": 5}, "shares_within_0.3_eV_of_the_conduction_band_bottom_percent": {"Pu 5f": 76, "O 2p": 18, "Y 4d": 2, "Tl 6s": 1, "the rest": 2}, "shares_of_the_highest_filled_state_percent": {"O 2p": 90, "Pu 5f": 3, "the rest": 7}, "shares_of_the_lowest_empty_state_percent": {"Pu 5f": 67, "O 2p": 18, "Tl 6s": 6, "Y 4d": 3, "the rest": 5}}, "ground_state": {"method": "r²SCAN", "program": "our DFT code", "energy_above_hull_meV_per_atom": 91, "magnetic_order": "antiferromagnetic"}, "notes_on_the_results": {"notes": ["The remaining notes are on the crystal's structure and ground state.", "The ground state's moments on plutonium are the spins alone, without the orbital moments that spin–orbit coupling brings. The real moments on plutonium, and their order, may be quite different, or they may vanish."]}, "run_times": {"this_property": ["Our DFT code, r²SCAN single point with density of states (24 atoms, 45 k-points, 539-point k-mesh for the density of states, spin-polarised): 74 s on 16 vCPUs (Intel Xeon)."]}}